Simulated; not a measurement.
{"formula": "RbMnPuCl6", "space_group": "P-31c", "property": "magnetic ordering temperature, exchange couplings and magnons", "method": {"name": "r²SCAN+U (U = 1.7 eV on Mn and 1 eV on Pu) fit to collinear orders' energies, with a classical Monte Carlo", "program": "The DFT code and UppASD 6.0.2", "known_error": "On oxides and fluorides with a U it was mostly too low, and came within a quarter of the measured ordering temperature for 7 of 9 in our first test but only 1 of 11 in a second, where it gave 0.1 to 2 times the measured one, and it was far too high for a ferromagnetic iodide."}, "notes": ["The couplings are from the energies of collinear orders, with the relaxed crystal held. 10 runs were made, in cells of up to 36 atoms. The k-meshes have 8 to 32 points. The order's distortion, which is averaged out of the structure, is left out of these runs too. It lowers the calculated order, so the model can understate that order's stability and its ordering temperature.", "The Curie–Weiss temperature is much rougher than an ordering temperature, and can have the wrong sign where couplings compete.", "With the same couplings, quantum spins S would have mean-field and Curie–Weiss temperatures (S + 1)/S times as large as these classical ones.", "With a U the couplings and magnons may still be too strong. Classical spins order too low, which can hide that in the temperature.", "The remaining notes are on the crystal's structure and ground state.", "In our tests on five chlorides and bromides, the gap in r²SCAN with a U was up to 1.5 eV too narrow.", "With spin–orbit coupling a gap in r²SCAN+U is usually too narrow, so it needn't be nearer the real one than the gap without.", "r²SCAN+U can choose the wrong magnetic order, or give one to a crystal that really has none."], "caution": "Some of these results are doubtful; see the notes after them.", "values": {"neel_temperature_K": null}, "structure": {"cell": {"a": 6.913, "c": 14.297}, "sites": [["Rb", "2b", 0, 0, 0], ["Mn", "2c", "1/3", "2/3", 0.25], ["Pu", "2d", "2/3", "1/3", 0.25], ["Cl", "12i", 0.0195, 0.3796, 0.1459]], "relaxed_in": "r²SCAN+U (U = 1.7 eV on Mn and 1 eV on Pu)", "starting_structure": "a calculated one from the Alexandria database"}, "ground_state": {"method": "r²SCAN+U", "program": "dft", "energy_above_hull_meV_per_atom": 22, "magnetic_order": "antiferromagnetic"}, "notes_on_the_results": {"notes": ["Because of the f moments of Pu, none of the figures below is given as a value.", "They are fitted to E = −Σ J e·e over pairs of unit vectors, so a positive J favours parallel spins. There are 5 couplings, out to 8.0 Å, which take in those of longer bonds. Of the couplings, 2 are too small to tell from none, and taken as none. The fit misses the energies by 0.01 meV per spin, where those energies span 4.1 meV per spin. The spins are Mn 5.0 and Pu 5.0 μB, by the orders' net moments. Spin–orbit coupling is left out, and the functional describes the f moments of Pu badly, so what follows may be far from the truth.", "The chief couplings in meV, each with the first atom's number of such neighbours and how their spins lie: Mn–Pu −1.38 (3 at 3.99 Å, opposed), +0.01 (3 at 7.98 Å, opposed); Mn–Mn −0.01 (6 at 6.91 Å, parallel).", "All of one atom's couplings add up to: Mn +4.04, Pu +4.11 meV. In such a sum each counts as positive where it favours this order. In the model, parallel spins lie 4.1 meV per spin above this order, with the structure held.", "In the model this order is stable against every small turn, so no spiral, canting or other order lies lower.", "In a classical Monte Carlo (UppASD) it orders at 5.7 K, against 16 K in mean field. In one direction its order has next to no stiffness, since its layers or chains are hardly coupled or since couplings cancel, and a lone layer or chain of such spins never quite orders. So the Monte Carlo's figure is only an estimate: the temperature at which the order spreads across the finite sample that was simulated, or across one of its layers. Whether and where the real crystal orders would depend on its anisotropy and on quantum fluctuations, which are left out. The Curie–Weiss temperature is −16 K for these classical spins.", "Magnons, by UppASD's linear spin-wave theory without anisotropy: their band is 1.6 meV wide, and long waves travel at 0.69 km/s in the fastest direction. The long waves' speed in the slowest direction couldn't be settled.", "The remaining notes are on the crystal's structure and ground state.", "The ground state's moments on plutonium are the spins alone, without the orbital moments that spin–orbit coupling brings. The real moments on plutonium, and their order, may be quite different, or they may vanish.", "An order of the f orbitals shifts atoms by up to 0.02 Å, which is averaged out in the structure that is given."]}, "run_times": {"this_property": ["r²SCAN+U single point, 4 runs (18 atoms, 32 k-points, spin-polarised): 3.4 to 6.0 min each on 4 vCPUs (Intel Xeon), summing to 19 min.", "r²SCAN+U single point, 6 runs (36 atoms, 8 k-points, spin-polarised): 46 s to 1.9 min each on 16 vCPUs (Intel Xeon), summing to 6.9 min.", "UppASD, classical Heisenberg Monte Carlo temperature scan with the model's ground state and spin waves (4 spins and 18 couplings per cell, supercells of some thousands of spins): 44 s on 16 vCPUs (Intel Xeon).", "Together these used 3.3 vCPU-hours."]}}